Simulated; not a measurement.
{"formula": "C10H8CdCl2N2", "space_group": "Pban", "property": "surface energy and band edges", "of": {"face": "(0 2 1)", "termination": "half a plane of H, with 2 C at 0.71 Å beneath it as cut"}, "method": {"name": "r²SCAN+rVV10 on a slab, with HSE06 for the band edges that are marked so", "program": "dft", "known_error": "In our tests on ten faces, ionisation energies were on average 0.4 eV off in HSE06 and 0.8 in r²SCAN, and up to 1.1 and 1.7 too low (MgO), and seven faces' affinities 0.3 and 0.4 eV off on average, and up to 0.9 and 1.2; the surface energy is untested."}, "notes": ["Layers, chains or molecules can stay where the learned potential left them, with forces under the limit, so the outer atoms' moves are unsure.", "The cut leaves half of one plane on each side, and a face that ends in a whole plane can have very different values.", "The cut breaks 2.4 Cd–Cl (2.64 Å) bonds per nm², besides 2.4 H–Cl (2.59 Å) contacts, for the two new faces together.", "The slab is bare and stoichiometric. A learned potential (PET-OMat) chose its cut and starting positions, from which r²SCAN+rVV10 relaxed it, with its middle held. A reconstruction may have been missed.", "The remaining notes are on the crystal's structure and ground state.", "The gap in r²SCAN+rVV10 is typically 20 to 30% too narrow, by our tests."], "values": {"surface_energy_J_per_m2": 0.21, "ionisation_energy_eV": 6.72, "electron_affinity_eV": 3.69, "ionisation_energy_hse06_eV": 7.27, "electron_affinity_hse06_eV": 3.33, "gap_at_face_eV": 3.03, "tensile_surface_stress_averaged_over_directions_N_per_m": 0.2, "outer_atoms_move_out_from_slab_middle_A": {"H": -0.3}}, "structure": {"origin_choice": 2, "cell": {"a": 11.729, "b": 12.008, "c": 3.721}, "sites": [["N", "4g", 0.0506, 0.25, 0], ["H", "8m", 0.0429, 0.0869, 0.1677], ["H", "8m", 0.1686, 0.5783, 0.1708], ["Cd", "2a", 0.25, 0.25, 0], ["C", "4g", 0.6872, 0.25, 0], ["C", "8m", 0.0079, 0.6585, 0.0904], ["C", "8m", 0.1258, 0.6545, 0.0914], ["Cl", "4j", 0.25, 0.094, 0.5]], "relaxed_in": "r²SCAN+rVV10", "starting_structure": "a measured one from the Crystallography Open Database", "slab": {"atoms": 276, "thickness_A": 19.0, "surface_cell": {"a": 11.73, "b": 14.13, "gamma": 90.0}}}, "ground_state": {"method": "r²SCAN+rVV10", "program": "dft", "energy_above_hull_meV_per_atom": 189, "magnetic_order": "none"}, "run_times": {"this_property": ["The learned potential PET-OMat, first guess at the structure, which DFT may not use (46 atoms): 11 s on 4 vCPUs (Intel Xeon).", "The learned potential PET-OMat, screening and relaxations of candidate slabs, 4 runs: from 2.4 min (at most 128 atoms, 1 face) to 22 min (at most 200 atoms, 9 faces) on 16 vCPUs (AMD EPYC), summing to 38 min.", "r²SCAN+rVV10 relaxation in a fixed cell, 5 runs (cell with vacuum): from 8 s (46 atoms, 10 k-points, 5 steps) to 8.0 min (276 atoms, 4 k-points, 12 steps) on 16 vCPUs, summing to 15 min.", "r²SCAN+rVV10 single point, 10 runs: from 11 s (92 atoms, 12 k-points, cell with vacuum) to 2.6 min (276 atoms, 4 k-points, cell with vacuum) on 16 vCPUs, summing to 6.5 min.", "r²SCAN+rVV10 single point with band energies, 2 runs (cell with vacuum): 20 s (92 atoms, 12 k-points, bands at 26 k-points) and 5.9 min (276 atoms, 4 k-points, bands at 12 k-points) on 16 vCPUs.", "r²SCAN+rVV10 single point with band energies (46 atoms, 12 k-points, bands at 1 k-point): 20 s on 4 vCPUs (Intel Xeon).", "HSE06 single point with band energies (46 atoms, 12 k-points, bands at 1 k-point): 24 s on 16 vCPUs (AMD EPYC).", "HSE06 single point, 2 runs (cell with vacuum): 63 s (46 atoms, 8 k-points) and 1.8 min (184 atoms, 2 k-points) on 16 vCPUs.", "Together these used 18 vCPU-hours.", "These runs were for 3 cuts of its faces together."]}}